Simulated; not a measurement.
{"formula": "In2IrO6", "space_group": "P4_2/mnm", "property": "infrared spectrum", "method": {"name": "PBEsol+U (U = 2.5 eV on Ir), from the harmonic vibrations at Γ and the Born charges", "program": "dft", "known_error": "In our tests of r²SCAN on 200 measured infrared and Raman lines of 41 crystals, half of the frequencies were within 1.6% and nine in ten within 7%, soft ones worst, but no intensity was compared with a measurement; none of those tests was on a magnet or was in PBEsol+U."}, "notes": ["By symmetry, the optical modes are 4A1g + 2B1g + 4B2g + 6Eg, seen in Raman spectra alone; 4A2u + 8Eu, seen in infrared spectra alone; and A1u + 2A2g + 5B1u + B2u, seen in neither.", "Only a few kinds of bond are examined in naming a mode's motion, so it may also stretch others.", "The magnetic order has less symmetry than the atoms, and the modes are averaged over its domains, so any splitting that it causes is left out.", "The lines are at their harmonic, transverse frequencies. Stability away from Γ wasn't calculated. Intensities are areas, averaged over directions and for a mole of the formula as it's written. A relative one has the largest as 100, and is null where symmetry forbids the line. Brackets give the direction of the field that is absorbed. Only the main shares of the kinetic energy are given.", "The values leave out spin–orbit coupling.", "The remaining notes are on the crystal's structure and ground state.", "The magnetic orders were compared without spin–orbit coupling, which is strong on Ir, and can change which is lowest.", "r²SCAN can choose the wrong magnetic order, or give one to a crystal that really has none."], "caution": "The crystal's structure or ground state is in some doubt; see the notes after the results.", "structure": {"cell": {"a": 4.741, "c": 9.828}, "sites": [["In", "4e", 0, 0, 0.3317], ["Ir", "2a", 0, 0, 0], ["O", "4f", 0.2787, 0.2787, 0], ["O", "8j", 0.3131, 0.3131, 0.3476]], "relaxed_in": "r²SCAN", "starting_structure": "a calculated one from the Alexandria database"}, "values": {"infrared_active_lines": 12, "strongest_line_cm-1": null}, "ground_state": {"method": "r²SCAN", "program": "dft", "energy_above_hull_meV_per_atom": 62, "magnetic_order": "antiferromagnetic"}, "notes_on_the_results": {"notes": ["In r²SCAN the gap is under 0.3 eV, so the crystal was relaxed again in PBEsol+U, with a U of 2.5 eV on Ir. These results are for that crystal, and the structure that is given is the one from which it began. The new cell is the same size, and its gap on the k-mesh is 0.18 eV. In PBEsol+U the gap is only 0.12 eV, under the 0.3 eV that we ask of an infrared spectrum. So the spectrum's numbers are only as calculated, and none but the number of lines counts as a value.", "The Born charges, as means over directions and each element's atoms, are 4.10 for In, 6.19 for Ir and −2.40 for O. A line's dipole needn't follow from the mean Born charges, since their principal values run from −4.73 to −1.45 for O.", "The remaining notes are on the crystal's structure and ground state.", "The ground state's band edges weren't searched for again with spin–orbit coupling, so its gap with that may be too wide.", "Without a U, the gap in r²SCAN of a compound with moments on an open d shell can be several times too narrow."]}, "run_times": {"this_property": ["PBEsol+U single point, 6 runs (36 atoms, 24 k-points, spin-polarised): 26 to 44 s each on 4 vCPUs (AMD EPYC), summing to 3.3 min.", "PBEsol+U single point, 2 runs (36 atoms, spin-polarised): 17 s (96 k-points) and 24 s (128 k-points) on 16 vCPUs (AMD EPYC).", "PBEsol+U search for the lowest filling of the orbitals (36 atoms, 8 k-points, spin-polarised, light settings): 2.0 min on 4 vCPUs (AMD EPYC).", "PBEsol+U relaxation (36 atoms, 36 k-points, spin-polarised, 5 steps): 20 s on 16 vCPUs (AMD EPYC).", "PBEsol+U single point with band energies, 2 runs (36 atoms, 96 k-points, spin-polarised): 27 s (bands at 26 k-points) and 54 s (bands at 82 k-points) on 16 vCPUs (AMD EPYC).", "PBEsol+U DFPT Γ-point phonons, permittivity and Born charges with their ground state (36 atoms, 96 k-points, 384-point k-mesh for the field's response in a reduced basis, spin-polarised): 2.2 h on 32 vCPUs (AMD EPYC).", "Together these used 71 vCPU-hours."]}}